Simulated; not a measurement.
{"formula": "Ni2In3", "space_group": "P-3m1", "property": "surface energy and work function", "of": {"face": "(0 0 0 1)", "termination": "In, with Ni at 1.12 Å beneath it as cut"}, "method": {"name": "r²SCAN on a slab", "program": "dft", "known_error": "In our r²SCAN tests, work functions were 0.2 eV too low on average and up to 0.7 (37 faces of 16 crystals), and five elements' mean surface energies within 21% of measurement; compounds' are untested."}, "notes": ["The slab has no spin, so any moment that Ni would take up at the face is left out.", "The surface stress is rough: in our test on one face of a metal, it went from 0.8 to 1.9 N/m with the mesh and the thickness.", "The cut breaks 18.0 In–In (2.97 Å) and 12.0 Ni–In (2.67 Å) bonds per nm², for the two new faces together.", "The slab is bare and stoichiometric. A learned potential (PET-OMat) chose its cut and starting positions, from which r²SCAN relaxed it. A reconstruction may have been missed, and no other thickness was tried."], "structure": {"cell": {"a": 4.384, "c": 5.286}, "sites": [["Ni", "2d", "1/3", "2/3", 0.1413], ["In", "1a", 0, 0, 0], ["In", "2d", "1/3", "2/3", 0.6466]], "relaxed_in": "r²SCAN", "starting_structure": "a measured one from the Crystallography Open Database", "slab": {"atoms": 15, "thickness_A": 15.9, "surface_cell": {"a": 4.38, "b": 4.38, "gamma": 120.0}}}, "values": {"surface_energy_J_per_m2": 1.21, "work_function_eV": 4.28, "tensile_surface_stress_averaged_over_directions_N_per_m": 2.1, "outer_atoms_move_out_from_slab_middle_A": {"In": 0.0}}, "ground_state": {"method": "r²SCAN", "program": "dft", "energy_above_hull_meV_per_atom": 0, "magnetic_order": "none"}, "run_times": {"this_property": ["The learned potential PET-OMat, screening and relaxations of candidate slabs, 3 runs (at most 112 atoms): from 27 s (1 face) to 3.2 min (12 faces) on 16 vCPUs (AMD EPYC), summing to 4.3 min.", "r²SCAN relaxation in a fixed cell, 4 runs (cell with vacuum): from 20 s (15 atoms, 81 k-points, 4 steps) to 4.9 min (40 atoms, 35 k-points, 6 steps) on 16 vCPUs, summing to 11 min.", "r²SCAN single point, 4 runs: from 38 s (20 atoms, 143 k-points, cell with vacuum) to 80 s (40 atoms, 77 k-points, cell with vacuum) on 16 vCPUs (AMD EPYC), summing to 3.7 min.", "r²SCAN single point, 4 runs: from 16 s (5 atoms, 13×13×13 k-mesh) to 94 s (5 atoms, 2,640 k-points) on 4 vCPUs (AMD EPYC), summing to 3.8 min.", "Together these used 5.2 vCPU-hours.", "These runs were for 4 cuts of its faces together."]}}